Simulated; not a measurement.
{"material": "amorphous SiO₂/largely crystalline HfO₂ with an oxide layer of Ra", "family": "dipole layers between amorphous silica and largely crystalline hafnia", "design": {"dopant": "Ra", "codopant": null, "share": 50}, "added_cations_1e14_per_cm2": {"Ra": 7.26}, "method": "Learned potentials made this structure. NEP89 quenched the two films, and PET-MAD relaxed them, and then, with every mass set to 25 u, melted the middle of the stack at 5000 K, held it at 3200 K for 4.5 ps, cooled it to 1400 K in 9 ps and then to 100 K, and relaxed it. r²SCAN at 500 eV (PAW, Γ point, dipole correction) then relaxed it for up to 12 steps, towards 0.12 eV/Å. Atoms tagged 0 stayed where the potentials put them, and those tagged 2 moved as one body. The undoped stacks' and crystalline oxides' values were calculated beforehand in the DFT code, with the same PAW files. A threshold shift is the vacuum step of a blank, which is the same stack with a layer of HfO₂, less this stack's.", "check_against_measurements": "This method missed its check: for six elements, differences between mean shifts were 0.32 V off, where 0.25 was allowed and predicting no change gives 0.44. That supports a large change's direction, and not its size. The other quantities are unchecked. No measured shift was compared for Ra.", "limits": "There is no silicon channel, gate metal or fixed charge, and the layer was put at the interface by hand. The potentials have no explicit long-range electrostatics. PET-MAD's energies favour large dipoles more than r²SCAN's do, so it probably exaggerates differences between layers. The slab's free faces can set its gap. The melt's height is fixed by an assumed volume for each oxide, which the added thickness mostly repeats.", "note": "This is one small glass. Its step scatters from glass to glass by 0.6 to 1.2 V, depending on the layer, so only the mean of many is a prediction. A state's shares are as the DFT code divides it among the atoms, and another division would give other shares.", "zero_of_the_shifts": "The blank only adds HfO₂ to HfO₂, which should shift nothing, yet its vacuum step lies 0.26 ± 0.05 V from that of the stack with no layer, for an unknown cause. So the zero of these shifts is unsure by about that much, and those from the blank were mostly more negative than the measured ones.", "threshold_shift_of_all_cells_V": {"mean": -1.057, "standard_error": 0.083, "cells": 127, "mean_from_the_stack_with_no_layer": -0.793}, "r2SCAN": {"vacuum_step_hafnia_less_silica_eV": -1.512, "slab_gap_eV": 3.979, "highest_filled_state_shares": {"O": 0.94, "Si": 0.04, "Hf": 0.0, "Ra": 0.02}, "lowest_empty_state_shares": {"O": 0.56, "Si": 0.02, "Hf": 0.1, "Ra": 0.32}, "threshold_shift_V": -0.168, "largest_force_left_eV_per_angstrom": 0.696, "dopants": {"Ra": {"effective_coordination_number": 5.51, "oxygen_bond_angstrom": 2.771, "share_of_its_oxygens_on_Si": 0.39, "share_of_its_oxygens_on_Hf": 0.72}}, "Si_O_Si_bridges": 43, "oxygens_on_one_Si": 10, "O_O_bonds": 0}, "structure_from_the_learned_potentials": {"cell_angstrom": [10.5, 10.5, 30.0], "elements": "O O Si O O Si O Si Si O O O Si O O O O O O O O O O Si O O O O O Si Si O Si Si O O O O Si O O O O Si Si O Si Si Si O O Si Si O Si O O O Si O O O Si O Si O O Si O O O Si O O Hf O O O Hf O Hf O O O O O O Hf O O Hf O O O O O Hf O Hf O Hf O Hf O Hf Hf O Hf Hf Hf O Hf O O Hf O O Hf O Hf O Hf O O O O O O O O Hf Hf O Hf O O O O Hf O Hf O O O Ra Ra Ra Ra O Ra O O O O O Ra Ra Ra O O", "tags": "1011100100000111101111000110011001011110001000101000001011010010000110101212212112111221121111211222112222122221212121221122122111121112222112121111111111111111", "positions_angstrom": [[3.589, 7.219, 15.313], [4.267, 9.809, 8.75], [3.837, 1.556, 11.149], [3.114, 2.484, 12.364], [2.778, 1.015, 10.092], [1.011, 0.326, 6.703], [6.202, 9.382, 6.83], [6.424, 0.085, 11.581], [4.406, 6.244, 7.172], [1.91, 1.123, 5.602], [3.037, 5.492, 7.562], [6.726, 3.792, 5.142], [10.164, 8.204, 6.59], [1.213, 6.49, 9.808], [6.827, 6.622, 11.003], [4.776, 0.335, 11.736], [7.02, 0.665, 12.989], [7.624, 4.59, 7.56], [2.561, 8.993, 10.551], [5.818, 6.939, 14.336], [4.659, 2.89, 10.693], [0.831, 4.951, 11.838], [8.337, 10.475, 7.82], [10.288, 6.881, 9.132], [7.386, 8.302, 8.869], [1.783, 3.988, 9.312], [7.194, 9.179, 11.323], [5.408, 3.419, 7.424], [9.9, 5.67, 8.126], [2.652, 8.692, 12.187], [4.681, 8.126, 14.426], [10.489, 1.35, 7.408], [3.357, 1.663, 6.128], [1.744, 5.117, 10.482], [8.288, 2.269, 6.489], [2.013, 9.934, 13.011], [4.996, 9.468, 15.282], [3.255, 5.098, 11.139], [7.604, 7.823, 10.381], [9.252, 4.658, 5.638], [2.946, 2.609, 7.409], [0.332, 9.541, 5.977], [4.122, 8.413, 12.897], [2.288, 4.052, 7.738], [7.985, 3.82, 6.17], [8.599, 2.178, 9.124], [7.54, 2.474, 10.266], [4.647, 9.438, 7.209], [2.774, 10.079, 9.32], [0.233, 6.815, 5.955], [1.908, 10.267, 7.927], [6.268, 4.406, 8.413], [8.918, 1.454, 7.727], [4.84, 5.424, 5.806], [4.012, 3.869, 11.861], [10.433, 8.205, 8.204], [10.373, 6.279, 13.95], [6.754, 3.836, 9.85], [7.622, 9.087, 7.484], [9.237, 7.321, 10.346], [4.16, 0.255, 6.356], [5.475, 5.844, 8.38], [8.263, 1.771, 13.144], [4.175, 7.852, 6.962], [10.364, 5.351, 6.594], [8.543, 8.26, 6.431], [1.026, 4.237, 6.737], [1.223, 5.912, 13.171], [1.764, 7.356, 12.516], [4.233, 2.712, 5.212], [6.718, 1.088, 10.349], [5.255, 3.833, 5.827], [9.686, 7.001, 18.772], [6.682, 0.732, 24.797], [4.351, 2.428, 20.598], [6.685, 4.232, 24.807], [1.431, 0.73, 24.798], [5.522, 0.806, 21.154], [2.726, 9.473, 24.429], [6.245, 4.722, 15.931], [10.087, 6.026, 20.498], [9.452, 2.48, 23.038], [5.336, 7.595, 21.212], [2.807, 3.752, 20.795], [5.444, 4.246, 21.109], [9.124, 7.732, 24.85], [6.73, 5.979, 22.846], [5.266, 4.308, 17.788], [6.452, 5.758, 18.605], [6.727, 9.482, 22.84], [3.054, 5.902, 20.623], [0.683, 2.196, 18.733], [8.318, 5.121, 20.539], [10.495, 7.952, 21.153], [6.731, 2.489, 22.844], [0.233, 0.727, 21.233], [8.023, 3.413, 16.208], [1.479, 5.976, 22.846], [2.729, 2.476, 24.432], [6.683, 7.733, 24.799], [6.313, 9.404, 20.576], [1.288, 0.087, 16.155], [7.978, 9.479, 24.424], [4.199, 9.475, 23.038], [0.065, 0.73, 23.324], [7.979, 2.478, 24.428], [5.481, 9.365, 18.792], [7.979, 5.979, 24.431], [2.728, 5.974, 24.433], [0.064, 7.729, 23.325], [3.872, 7.726, 24.856], [6.6, 6.057, 20.584], [3.877, 4.225, 24.858], [2.806, 0.972, 20.606], [5.313, 7.727, 23.328], [2.768, 7.984, 20.518], [4.201, 5.977, 23.045], [0.064, 0.59, 17.536], [1.431, 7.726, 24.801], [0.068, 4.23, 23.328], [1.371, 5.739, 19.644], [1.796, 9.692, 20.827], [9.123, 0.727, 24.849], [9.45, 9.48, 23.032], [0.806, 9.699, 19.071], [3.871, 0.721, 24.851], [1.481, 2.486, 22.844], [9.206, 4.881, 16.466], [0.044, 4.037, 21.193], [7.996, 10.342, 19.916], [4.387, 5.356, 14.771], [5.318, 4.229, 23.332], [2.416, 5.156, 14.017], [1.214, 2.456, 20.664], [3.771, 4.302, 16.358], [4.204, 2.479, 23.044], [1.477, 9.477, 22.842], [9.127, 4.227, 24.852], [5.313, 0.727, 23.326], [7.719, 7.835, 20.326], [9.366, 8.864, 19.535], [1.434, 4.229, 24.806], [3.928, 5.676, 18.918], [9.451, 5.979, 23.042], [1.226, 4.552, 17.172], [6.719, 0.318, 17.069], [3.352, 8.252, 17.829], [10.292, 9.231, 14.026], [9.179, 1.8, 16.721], [8.067, 2.494, 20.455], [9.149, 9.57, 17.577], [4.515, 2.637, 18.698], [4.949, 4.334, 13.081], [8.166, 2.73, 11.755], [9.637, 1.056, 13.362], [7.814, 6.96, 16.805], [3.191, 1.084, 14.648], [7.897, 5.393, 12.791], [6.901, 2.976, 17.809], [7.781, 2.799, 14.311]]}, "structure_after_r2SCAN": {"cell_angstrom": [10.5, 10.5, 30.0], "elements": "O O Si O O Si O Si Si O O O Si O O O O O O O O O O Si O O O O O Si Si O Si Si O O O O Si O O O O Si Si O Si Si Si O O Si Si O Si O O O Si O O O Si O Si O O Si O O O Si O O Hf O O O Hf O Hf O O O O O O Hf O O Hf O O O O O Hf O Hf O Hf O Hf O Hf Hf O Hf Hf Hf O Hf O O Hf O O Hf O Hf O Hf O O O O O O O O Hf Hf O Hf O O O O Hf O Hf O O O Ra Ra Ra Ra O Ra O O O O O Ra Ra Ra O O", "tags": "1011100100000111101111000110011001011110001000101000001011010010000110101212212112111221121111211222112222122221212121221122122111121112222112121111111111111111", "positions_angstrom": [[2.781, 7.107, 15.224], [4.267, 9.809, 8.75], [3.87, 1.432, 11.232], [3.002, 2.324, 12.37], [2.824, 0.934, 10.136], [1.011, 0.326, 6.703], [6.202, 9.382, 6.83], [6.48, 0.017, 11.556], [4.406, 6.244, 7.172], [1.91, 1.123, 5.602], [3.037, 5.492, 7.562], [6.726, 3.792, 5.142], [10.164, 8.204, 6.59], [1.231, 6.458, 9.727], [6.766, 6.559, 10.889], [4.849, 0.232, 11.766], [7.246, 0.525, 12.907], [7.624, 4.59, 7.56], [2.341, 8.916, 10.417], [5.104, 7.032, 14.432], [4.646, 2.819, 10.817], [0.436, 4.883, 11.597], [8.337, 10.475, 7.82], [10.288, 6.881, 9.132], [7.386, 8.302, 8.869], [1.675, 3.912, 9.247], [7.242, 9.093, 11.318], [5.408, 3.419, 7.424], [9.9, 5.67, 8.126], [2.104, 8.641, 12.046], [3.865, 8.114, 14.432], [10.489, 1.35, 7.408], [3.357, 1.663, 6.128], [1.55, 5.025, 10.416], [8.288, 2.269, 6.489], [1.344, 9.891, 12.701], [3.918, 9.48, 15.273], [3.006, 4.945, 11.14], [7.605, 7.743, 10.343], [9.252, 4.658, 5.638], [2.946, 2.609, 7.409], [0.332, 9.541, 5.977], [3.489, 8.334, 12.845], [2.288, 4.052, 7.738], [7.985, 3.82, 6.17], [8.599, 2.178, 9.124], [7.528, 2.455, 10.267], [4.647, 9.438, 7.209], [2.751, 10.04, 9.31], [0.233, 6.815, 5.955], [1.908, 10.267, 7.927], [6.268, 4.406, 8.413], [8.918, 1.454, 7.727], [4.84, 5.424, 5.806], [3.789, 3.756, 11.883], [10.433, 8.205, 8.204], [9.827, 6.164, 13.773], [6.701, 3.782, 9.831], [7.622, 9.087, 7.484], [9.233, 7.308, 10.329], [4.16, 0.255, 6.356], [5.475, 5.844, 8.38], [8.156, 1.905, 13.201], [4.175, 7.852, 6.962], [10.364, 5.351, 6.594], [8.543, 8.26, 6.431], [1.026, 4.237, 6.737], [0.664, 5.86, 12.947], [1.165, 7.324, 12.332], [4.233, 2.712, 5.212], [6.74, 1.04, 10.334], [5.255, 3.833, 5.827], [8.488, 6.867, 18.667], [5.428, 0.525, 24.639], [3.135, 2.218, 20.442], [5.431, 4.024, 24.649], [0.177, 0.523, 24.64], [4.262, 0.586, 21.032], [1.472, 9.265, 24.271], [5.315, 4.606, 15.863], [8.878, 5.829, 20.328], [8.198, 2.273, 22.88], [4.095, 7.389, 21.068], [1.588, 3.537, 20.606], [4.193, 4.068, 20.944], [7.869, 7.525, 24.692], [5.476, 5.771, 22.688], [4.163, 4.078, 17.646], [5.139, 5.618, 18.504], [5.473, 9.275, 22.682], [1.832, 5.679, 20.268], [-0.48, 1.971, 18.546], [7.112, 4.934, 20.349], [9.282, 7.752, 21.025], [5.477, 2.281, 22.686], [-1.027, 0.532, 21.078], [7.035, 3.295, 16.147], [0.225, 5.769, 22.688], [1.475, 2.269, 24.273], [5.429, 7.526, 24.641], [5.055, 9.197, 20.406], [0.149, -0.222, 16.077], [6.724, 9.271, 24.266], [2.945, 9.267, 22.88], [-1.189, 0.523, 23.166], [6.725, 2.271, 24.27], [4.22, 9.191, 18.669], [6.725, 5.772, 24.273], [1.473, 5.766, 24.275], [-1.19, 7.522, 23.167], [2.618, 7.519, 24.698], [5.406, 5.874, 20.445], [2.623, 4.017, 24.7], [1.576, 0.763, 20.466], [4.059, 7.519, 23.17], [1.527, 7.771, 20.242], [2.947, 5.769, 22.887], [-1.128, 0.371, 17.379], [0.176, 7.518, 24.643], [-1.186, 4.022, 23.17], [0.106, 5.454, 19.424], [0.585, 9.458, 20.667], [7.869, 0.519, 24.691], [8.196, 9.273, 22.874], [-0.428, 9.544, 18.95], [2.617, 0.514, 24.693], [0.227, 2.279, 22.686], [8.212, 4.733, 16.424], [-1.191, 3.81, 21.046], [6.725, 10.167, 19.774], [3.643, 5.281, 14.706], [4.064, 4.021, 23.174], [1.819, 5.061, 13.779], [-0.013, 2.252, 20.461], [2.844, 4.016, 16.072], [2.949, 2.271, 22.886], [0.223, 9.27, 22.684], [7.872, 4.02, 24.693], [4.059, 0.519, 23.168], [6.48, 7.652, 20.172], [8.14, 8.72, 19.423], [0.18, 4.021, 24.648], [2.594, 5.386, 18.545], [8.197, 5.772, 22.884], [0.277, 4.726, 16.855], [5.522, 0.233, 17.064], [2.083, 8.406, 17.485], [9.518, 9.14, 13.499], [8.007, 1.566, 16.558], [6.887, 2.28, 20.346], [7.926, 9.383, 17.478], [3.413, 2.394, 18.56], [4.575, 4.376, 13.12], [8.143, 2.736, 11.742], [9.597, 1.446, 13.693], [6.653, 6.874, 16.781], [1.637, 1.31, 14.483], [7.287, 5.341, 12.952], [5.84, 2.863, 17.733], [7.252, 2.872, 14.157]]}, "run_times": ["melt and quench of 2 cells with the learned potential PET-MAD, 64 runs (160 atoms): 1,939 to 7,159 s each on 4 vCPUs (AMD EPYC, Intel Xeon).", "r²SCAN relaxation, 127 runs (160 atoms): 325 to 2,593 s each on 16 vCPUs (AMD EPYC, Intel Xeon).", "HSE06 single point, 4 runs (160 atoms): 514 to 801 s each on 16 vCPUs (AMD EPYC, Intel Xeon)."]}